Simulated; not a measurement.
{"formula": "ScZrSeS", "space_group": "R3m", "property": "orbital make-up of the electronic states", "method": {"name": "r²SCAN, with Löwdin's projections of the states", "program": "our DFT code", "known_error": "In our tests on 61 crystals, our DFT code and VASP agreed within 0.05 eV on a centre and 1 point on a share nine times in ten, but another choice of orbitals often changes a share by 10 to 60% of itself, and typically moves a centre by 0.1 eV, or by 0.3 for an early metal's d and 0.7 for a metal's p."}, "notes": ["Our DFT code projects the states on free atoms' orbitals, made orthogonal by Löwdin's method, and our own script averages over energy, so counts and shares are approximate.", "A shell's centre is the mean energy of the middle 80% of its filled states, over all its element's atoms, and its marks are the means around their 10% and 90% points. Its count includes its share of the bonds, so a formally empty shell has one too.", "Energies are from the Fermi level, and states are counted down to −17 eV. A shell may have gaps between its marks, so its centre is a mean and needn't be a level. Weight in a distant band can pull a mark far out, and the centre too.", "Densities of states are of both spins, and are converged to about 5%, except beside narrow peaks and in dips. Those at the Fermi level are averaged over about 0.1 eV, so beside a steep edge they take in its tail.", "The rest of the states lies in shells that aren't named, such as most elements' outer s, or in no orbital, as between the atoms. Most metals' empty p shells aren't projected on, so their neighbours' counts and shares take in part of that weight.", "The d shell of Sc is wide enough to take in part of the neighbours' states, so its weight in the filled states and at the Fermi level can be too high.", "These states are calculated without spin–orbit coupling, which would split Se 4p."], "structure": {"cell": {"a": 3.636, "c": 19.854}, "sites": [["Sc", "3a", 0, 0, 0], ["Zr", "3a", 0, 0, 0.181], ["Se", "3a", 0, 0, 0.4212], ["S", "3a", 0, 0, 0.5921]], "relaxed_in": "r²SCAN", "starting_structure": "a calculated one from the Alexandria database"}, "values": {"filled_shells": {"Sc 3d": {"electrons_per_atom": 2.0, "centre_eV": -3.53, "lower_mark_eV": null, "upper_mark_eV": -0.1}, "Zr 4d": {"electrons_per_atom": 3.2, "centre_eV": -3.46, "lower_mark_eV": null, "upper_mark_eV": -0.6}, "Se 4p": {"electrons_per_atom": 4.6, "centre_eV": -5.16, "lower_mark_eV": -6.9, "upper_mark_eV": -3.8}, "S 3p": {"electrons_per_atom": 4.6, "centre_eV": -6.18, "lower_mark_eV": -7.4, "upper_mark_eV": -4.9}}, "states_at_the_fermi_level_per_eV_per_atom": 0.79, "mean_states_per_eV_per_atom_in_ranges_from_the_fermi_level": {"−1.5 to 0 eV": 0.3, "−0.3 to 0 eV": 0.62, "0 to 0.3 eV": 0.92, "0 to 1.5 eV": 0.91}, "shares_at_the_fermi_level_percent": {"Sc 3d": 49, "Zr 4d": 35, "S 3p": 4, "Se 4p": 2, "the rest": 9}, "states_at_the_fermi_level_per_eV_per_atom_of_its_element": {"Sc 3d": 1.56, "Zr 4d": 1.1, "Se 4p": 0.077, "S 3p": 0.13}}, "ground_state": {"method": "r²SCAN", "program": "our DFT code", "energy_above_hull_meV_per_atom": 111, "magnetic_order": "none"}, "notes_on_the_results": {"notes": ["Part of Sc 3d lies far down, among the s bands, which pull its lower mark down to −9.7 eV, so that isn't given as a value.", "Part of Zr 4d lies far down, among the s bands, which pull its lower mark down to −9.4 eV, so that isn't given as a value.", "Within 1.5 eV of the Fermi level the density of states, per eV and atom and averaged over about 0.1 eV, is highest (1.34) at the upper end of that range. Within 1.5 eV of the Fermi level it is lowest (0.033) at −0.70 eV."]}, "run_times": {"this_property": ["Our DFT code, r²SCAN single point with density of states (4 atoms, 11×11×11 k-mesh, 21×21×21 k-mesh for the density of states): 12 s on 16 vCPUs (AMD EPYC)."]}}